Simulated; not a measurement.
{"formula": "Mg2TiIn4", "space_group": "I4/mmm", "property": "orbital make-up of the electronic states", "method": {"name": "r²SCAN, with Löwdin's projections of the states", "program": "our DFT code", "known_error": "In our tests on 61 crystals, our DFT code and VASP agreed within 0.05 eV on a centre and 1 point on a share nine times in ten, but another choice of orbitals often changes a share by 10 to 60% of itself, and typically moves a centre by 0.1 eV, or by 0.3 for an early metal's d and 0.7 for a metal's p."}, "notes": ["Our DFT code projects the states on free atoms' orbitals, made orthogonal by Löwdin's method, and our own script averages over energy, so counts and shares are approximate.", "A shell's centre is the mean energy of the middle 80% of its filled states, over all its element's atoms, and its marks are the means around their 10% and 90% points. Its count includes its share of the bonds, so a formally empty shell has one too.", "Energies are from the Fermi level, and states are counted down to −17 eV. A shell may have gaps between its marks, so its centre is a mean and needn't be a level. Weight in a distant band can pull a mark far out, and the centre too.", "Densities of states are of both spins, and are converged to about 5%, except beside narrow peaks and in dips. Those at the Fermi level are averaged over about 0.1 eV, so beside a steep edge they take in its tail.", "The rest of the states lies in shells that aren't named, such as most elements' outer s, or in no orbital, as between the atoms. Most metals' empty p shells aren't projected on, so their neighbours' counts and shares take in part of that weight.", "These states are calculated without spin–orbit coupling, which would split In 5p."], "structure": {"cell": {"a": 6.261, "c": 8.112}, "sites": [["Mg", "4c", 0, 0.5, 0], ["Ti", "2a", 0, 0, 0], ["In", "8f", 0.25, 0.25, 0.25]], "relaxed_in": "r²SCAN", "starting_structure": "a calculated one from the Alexandria database"}, "values": {"filled_shells": {"Ti 3d": {"electrons_per_atom": 3.1, "centre_eV": -1.44, "lower_mark_eV": -3.8, "upper_mark_eV": -0.4}, "In 5s": {"electrons_per_atom": 1.3, "centre_eV": -5.89, "lower_mark_eV": -8.6, "upper_mark_eV": -2.4}, "In 5p": {"electrons_per_atom": 2.5, "centre_eV": -3.09, "lower_mark_eV": -7.1, "upper_mark_eV": -0.9}}, "states_at_the_fermi_level_per_eV_per_atom": 0.28, "mean_states_per_eV_per_atom_in_ranges_from_the_fermi_level": {"−1.5 to 0 eV": 0.45, "−0.3 to 0 eV": 0.25, "0 to 0.3 eV": 0.35, "0 to 1.5 eV": 0.74}, "shares_at_the_fermi_level_percent": {"In 5p": 52, "Ti 3d": 34, "In 5s": 6, "the rest": 9}, "states_at_the_fermi_level_per_eV_per_atom_of_its_element": {"Ti 3d": 0.66, "In 5s": 0.028, "In 5p": 0.26}}, "ground_state": {"method": "r²SCAN", "program": "our DFT code", "energy_above_hull_meV_per_atom": 22, "magnetic_order": "none"}, "notes_on_the_results": {"notes": ["Within 1.5 eV of the Fermi level the density of states, per eV and atom and averaged over about 0.1 eV, is highest (1.08) at +1.40 eV. Within 1.5 eV of the Fermi level it is lowest (0.24) at −0.25 eV."]}, "run_times": {"this_property": ["Our DFT code, r²SCAN single point with density of states (7 atoms, 8×8×8 k-mesh, 15×15×15 k-mesh for the density of states): 14 s on 16 vCPUs (AMD EPYC)."]}}